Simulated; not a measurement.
{"formula": "LaCu2Al2", "space_group": "I4/mmm", "property": "optical response and colour of a metal", "method": {"name": "r²SCAN", "program": "dft", "known_error": "In our tests on 21 metals, its reflectance near 633 nm missed the measured one by 4 percentage points in the median, but by 19 to 28 in copper, TiN and AuAl₂, and in an earlier test by 38 in VN."}, "notes": ["The spectrum is that of independent particles, without local fields or spin–orbit coupling. The free electrons' damping isn't calculated, but taken as 0.1 eV. The transitions between bands are smeared by 0.1 eV, and their lifetimes, which would smooth peaks and dips, are left out.", "A reflectance is a flat surface's at normal incidence, and the colour is that of its mirror reflection in daylight. They and ε are means over polarisations. The film is free-standing and has that mean ε, and the sunlight is AM1.5G. The sphere is far smaller than the wavelength, and a value for a range is a mean over photon energy. The dip is the lowest clear local minimum from 390 to 750 nm, and its place is only rough.", "r²SCAN puts the filled d bands of Cu too high, so any transitions from them begin too low, in a true metal by some tenths of an eV. r²SCAN misplaces the f levels of La, so the transitions from or to them are unreliable.", "The lowest plasmon is taken as the first energy at which ε₁ rises through zero with an ε₂ under 2, or under 5 if that zero is sharp. The strongest peak of energy loss can lie far higher. Over 8 eV ε₁ often grazes zero, so the plasmon can be many eV wide, and another zero could have counted. Its energy hasn't been tested against measurement."], "values": {"unscreened_plasma_energy_of_free_electrons_eV": 5.22, "least_unscreened_plasma_energy_over_polarisations_eV": 4.22, "polarisation_of_plasmon_and_onset": "across c", "lowest_plasmon_eV": 13.22, "interband_onset_eV": null, "reflectance_percent": {"450 nm": 55, "550 nm": 55, "633 nm": 52, "650 nm": 53}, "permittivity_at_633_nm": {"ε1": -1.7, "ε2": 15}, "dip_in_reflectance": {"wavelength_nm": 620, "reflectance_percent": 51}, "interband_ε2": {"0.5 eV": 44, "0.75 eV": 37, "1 eV": 39, "1.25 eV": 20, "1.5 eV": 15, "2 eV": 15, "3 eV": 10, "5 eV": 7.8}, "plasmonic_quality_−ε1/ε2_at_633_nm": 0.11, "colour_CIELAB": {"L*": 79, "a*": -3, "b*": -1, "C*": 3}, "sunlight_absorbed_by_an_opaque_piece_percent": 38, "daylight_through_a_10_nm_film_percent": 26, "width_of_hyperbolic_range_eV": 0.0, "absorption_of_a_small_sphere_in_water_um2_per_um3": {"400 to 700 nm": 20, "700 to 1350 nm": 6.4}, "mean_interband_ε2_from_800_to_2500_nm": 30}, "structure": {"cell": {"a": 4.142, "c": 10.865}, "sites": [["La", "2a", 0, 0, 0], ["Cu", "4e", 0, 0, 0.3819], ["Al", "4d", 0, 0.5, 0.25]], "relaxed_in": "r²SCAN", "starting_structure": "a calculated one from the Alexandria database"}, "ground_state": {"method": "r²SCAN", "program": "dft", "energy_above_hull_meV_per_atom": 19, "magnetic_order": "none"}, "notes_on_the_results": {"notes": ["The free electrons' plasma energy is 5.22 eV (5.7 across c and 4.2 along c). The plasmon is given for light polarised across c, where the crystal conducts best. With the transitions between bands, the lowest plasmon lies at 13.22 eV, where that polarisation's ε₁ rises through zero and ε₂, with the free electrons' part, is 0.50.", "Up to 8 eV, the mean ε₂ of the transitions between bands has local peaks of 11 at 4.4 eV and 3.9 at 7.4 eV. For light polarised across c, the ε₂ of the transitions between bands is already over 1 at 0.3 eV, the lowest energy that is looked at, so no onset is given. A clear window, in which it stays under 1 just above the plasmon, is looked for only where the plasmon lies under 5 eV.", "At 633 nm, by axis, ε is −3.5 + 16i across c and 1.8 + 14i along c. Depending on the polarisation, it reflects 55% across c and 46% along c, a contrast of 9 points.", "The absorption of a small sphere of it in water has no strong, clear peak between 0.5 and 5 eV, but rises to 67 μm² per μm³ by 5 eV. The sphere's plasmon needs ε₁ near −3.5 and a small ε₂.", "From 1.83 eV to 2.53 eV, ε₁ is negative for one polarisation and positive for another, and that is the widest of several such stretches. But to count as hyperbolic it has to be larger in size than ε₂ in both, and no such range is 0.05 eV wide. Within that stretch it comes nearest at 1.96 eV, where ε is −3.5 + 16i across c and 1.8 + 14i along c."]}, "run_times": {"this_property": ["r²SCAN single point with independent-particle optics (5 atoms, 800 k-points, 400-point k-mesh for the optics, 69 bands, k·p interpolation between the k-points): 34 s on 4 vCPUs (AMD EPYC)."]}}